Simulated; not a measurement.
{"formula": "C8H16B2CaN4", "space_group": "Ccce", "property": "one free layer's structure and bands, and the energy to peel it off the crystal", "method": {"name": "r²SCAN+rVV10, with HSE06 for the gap that is marked so", "program": "dft", "known_error": "In our tests its exfoliation energies lay within the wide scatter of measurements for three crystals and 35% under the one measurement for a fourth, the gaps of 11 monolayers were on average a fifth narrower than tunnelling spectra give on a substrate (which itself narrows them), and the ionisation energies of three dichalcogenides were within 0.15 eV of the usual values on a substrate, so that with the narrow gaps their affinities came out 0.4 to 0.6 eV too large, while wide-gap BN's ionisation energy was 1.5 eV too small. Those tests were all without HSE06."}, "notes": ["Here k is in the reciprocal vectors of the layer's cell.", "The layer's values leave out spin–orbit coupling.", "The shortest contact between the crystal's layers is H–H.", "The layer was relaxed with about 14 Å of vacuum between its images, keeping its symmetry, and wasn't tested for distortions or unstable vibrations.", "The space group and the ground state are the bulk crystal's, as are the sizes of the errors in the later notes, though their warnings about the method hold for the layer too.", "The remaining notes are on the crystal's structure and ground state.", "The gap in r²SCAN+rVV10 is typically 20 to 30% too narrow, by our tests."], "caution": "Some of these results are doubtful; see the notes after them.", "values": {"exfoliation_energy_meV_per_Å2": null, "exfoliation_energy_without_relaxing_the_layer_meV_per_Å2": 26.7, "layer_band_gap_eV": null, "layer_spacing_in_the_crystal_Å": 5.14, "shortest_contact_between_layers_Å": 2.23}, "structure": {"free_layer": {"layer_group_in_its_standard_setting": "cmmm", "cell": {"a": 7.975, "b": 7.975, "gamma": 104.18}, "columns": ["element", "x", "y", "height_Å"], "atoms": [["Ca", 0.0, 0.0, 0.0], ["B", 0.0, 0.0, -2.728], ["B", 0.0, 0.0, 2.728], ["C", 0.0033, 0.4138, -1.14], ["C", 0.4138, 0.0033, -1.14], ["C", 0.5862, 0.9967, -1.14], ["C", 0.9967, 0.5862, -1.14], ["C", 0.0033, 0.4138, 1.14], ["C", 0.4138, 0.0033, 1.14], ["C", 0.5862, 0.9967, 1.14], ["C", 0.9967, 0.5862, 1.14], ["N", 0.0059, 0.3266, 0.0], ["N", 0.3266, 0.0058, 0.0], ["N", 0.6734, 0.9941, 0.0], ["N", 0.9942, 0.6734, 0.0], ["H", 0.0802, 0.9198, -3.4], ["H", 0.9198, 0.0802, -3.4], ["H", 0.004, 0.3428, -2.064], ["H", 0.3428, 0.004, -2.064], ["H", 0.6572, 0.996, -2.064], ["H", 0.996, 0.6572, -2.064], ["H", 0.103, 0.103, -2.014], ["H", 0.897, 0.897, -2.014], ["H", 0.103, 0.103, 2.014], ["H", 0.897, 0.897, 2.014], ["H", 0.004, 0.3428, 2.064], ["H", 0.3428, 0.004, 2.064], ["H", 0.6572, 0.996, 2.064], ["H", 0.996, 0.6572, 2.064], ["H", 0.0802, 0.9198, 3.4], ["H", 0.9198, 0.0802, 3.4]], "relaxed_in": "r²SCAN+rVV10"}, "bulk_crystal": {"origin_choice": 2, "cell": {"a": 10.288, "b": 10.919, "c": 11.073}, "sites": [["Ca", "4a", 0, 0.25, 0.25], ["B", "8e", 0.2699, 0.25, 0.25], ["C", "16i", 0.0783, 0.0973, 0.5085], ["C", "16i", 0.0673, 0.0135, 0.6021], ["N", "16i", 0.0108, 0.0839, 0.4063], ["H", "16i", 0.1222, 0.0261, 0.6847], ["H", "16i", 0.1417, 0.1761, 0.5169], ["H", "16i", 0.1641, 0.1807, 0.8107], ["H", "16i", 0.2012, 0.1896, 0.1812]], "relaxed_in": "r²SCAN+rVV10", "starting_structure": "a measured one from the Crystallography Open Database"}}, "ground_state": {"method": "r²SCAN+rVV10", "program": "dft", "energy_above_hull_meV_per_atom": 366, "magnetic_order": "none"}, "notes_on_the_results": {"notes": ["The state of the free layer is in doubt, since its cell was still changing at our limit on its steps. So the relaxed layer's figures are unreliable, and none is given as a value. Its structure is given as its runs left it.", "The layer changes its shape when it's freed, with atoms moving by up to 1.9 Å.", "Where the edges lie is less sure than the gap, since other valleys may come close.", "In HSE06, by the DFT code, at the same positions and without spin–orbit coupling, the layer's gap is 4.15 eV, direct or nearly so. The crystal's gap in HSE06 is 4.27 eV."]}, "run_times": {"this_property": ["r²SCAN+rVV10 single point, 9 runs (62 atoms): from 12 s (36 k-points) to 21 s (6 k-points, cell with vacuum) on 16 vCPUs (AMD EPYC), summing to 2.5 min.", "r²SCAN+rVV10 single point (31 atoms, 9 k-points, cell with vacuum): 21 s on 4 vCPUs (AMD EPYC).", "r²SCAN+rVV10 relaxation in a fixed cell, 12 runs (62 atoms): from 23 s (6 k-points, cell with vacuum, 4 steps) to 61 s (6 k-points, cell with vacuum, 11 steps) on 16 vCPUs (AMD EPYC), summing to 7.8 min.", "r²SCAN+rVV10 single point with band energies, 2 runs (31 atoms, 9 k-points, cell with vacuum): 13 s (bands at 8 k-points) and 25 s (bands at 42 k-points) on 16 vCPUs (AMD EPYC).", "HSE06 single point with band energies (31 atoms, 9 k-points, bands at 2 k-points, cell with vacuum): 21 s on 32 vCPUs (AMD EPYC).", "HSE06 single point (62 atoms, 8 k-points): 14 s on 16 vCPUs (AMD EPYC).", "Together these used 3.2 vCPU-hours."]}}